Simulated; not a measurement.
{"formula": "Mg2Ru5SnSi2", "space_group": "P4/mbm", "property": "plasma frequency and Fermi velocity", "method": {"name": "r²SCAN", "program": "The DFT code and BoltzTraP2 26.3.1", "known_error": "In our tests on 28 metals, its plasma frequencies missed the measured ones by 13% in the median and were mostly too high, most of all in the magnets Fe and FeSn, at 1.7 and 2.6 times the measured."}, "notes": ["BoltzTraP2 interpolated the bands from 1215 irreducible k-points. The sums over the Fermi surface are at 300 K, without spin–orbit coupling. The plasma frequency is Drude's, unscreened. All electrons are taken to have one mean free path λ, which isn't calculated. Correlations that make electrons heavier are left out.", "These are the figures of the magnetic order that is given, and can change much with that order.", "The remaining notes are on the crystal's structure and ground state.", "The magnetic orders were compared without spin–orbit coupling, which is strong on Ru, and can change which is lowest."], "caution": "The crystal's structure or ground state is in some doubt; see the notes after the results.", "structure": {"cell": {"a": 9.79, "c": 3.188}, "sites": [["Mg", "4g", 0.1708, 0.6708, 0], ["Ru", "2c", 0, 0.5, 0.5], ["Ru", "8j", 0.0748, 0.2063, 0.5], ["Sn", "2a", 0, 0, 0], ["Si", "4g", 0.3727, 0.8727, 0]], "relaxed_in": "r²SCAN", "starting_structure": "a calculated one from the Alexandria database"}, "values": {"plasma_frequency_eV": 3.68, "rms_fermi_velocity_1e5_m_per_s": 3.61, "resistivity_times_mean_free_path_1e-16_ohm_m2": 16.2, "lowest_plasma_frequency_eV": 2.83, "highest_plasma_frequency_eV": 4.95, "resistivity_times_mean_free_path_along_best_axis_1e-16_ohm_m2": 9.38, "resistivity_times_mean_free_path_along_worst_axis_1e-16_ohm_m2": 25.5, "spin_polarisation_of_current_percent": 10}, "ground_state": {"method": "r²SCAN", "program": "dft", "energy_above_hull_meV_per_atom": 75, "magnetic_order": "ferromagnetic", "kind_of_order_is_decided_in_this_method": false}, "notes_on_the_results": {"notes": ["The plasma frequency is 2.83 eV in the ab plane and 4.95 along c, with a root mean square of 3.68.", "The resistivity times λ is 25.5 × 10⁻¹⁶ Ω m² in the ab plane and 9.38 along c, with a harmonic mean of 16.2.", "The mean plasma frequency is 2.72 eV for the majority spin and 2.47 eV for the minority spin, which add in squares. In these sums the two spins have 0.15 and 0.45 states per eV and atom, with root-mean-square velocities of 5.29 and 2.81 × 10⁵ m/s. With one relaxation time, the current's spin polarisation is 10%, in favour of the majority spin.", "The remaining notes are on the crystal's structure and ground state.", "The magnetic order is undecided, since the lowest states are too close to rank with confidence. DFT often gives a metal weak moments that the real one lacks, so this one's may not be real."]}, "run_times": {"this_property": ["r²SCAN single point with band energies, 13 runs (20 atoms, 288 k-points, spin-polarised): from 34 s (bands at 42 k-points) to 2.1 min (bands at 320 k-points) on 16 vCPUs (Intel Xeon), summing to 14 min.", "BoltzTraP2, band interpolation and Boltzmann transport, 5 runs (20 atoms, 30 bands): from 4 s (42 irreducible k-points) to 17 s (1,215 irreducible k-points) on 4 vCPUs (AMD EPYC), summing to 40 s.", "Together these used 3.9 vCPU-hours."]}}